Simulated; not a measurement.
{"formula": "CaRh3Si2", "space_group": "P6/mmm", "property": "electric field gradients and quadrupole couplings", "method": {"name": "r²SCAN", "program": "dft", "known_error": "In our tests on 74 crystals, 83 quadrupole couplings of various elements lay typically 10% from the measured ones, and within 25% four times in five, though small ones can be far off."}, "notes": ["The gradients are for atoms at rest. Vzz is the tensor's principal value of largest size. A coupling is the size of eQVzz/h, for the isotope's tabulated quadrupole moment Q (Stone, IAEA, INDC(NDS)-0833, 2021)."], "caution": "Some of these results are doubtful; see the notes after them.", "values": {"sites": {"Ca": {"Vzz_1e21_V_per_m2": 1.62, "asymmetry": 0.0, "Vzz_axis": "along c (towards a neighbouring Ca)", "isotope": "43Ca", "quadrupole_coupling_size_MHz": 1.6, "highest_NQR_line_MHz": 0.342}, "Rh": {"Vzz_1e21_V_per_m2": 6.48, "asymmetry": 0.12}, "Si": {"Vzz_1e21_V_per_m2": -3.32, "asymmetry": 0.0}}}, "structure": {"cell": {"a": 5.599, "c": 3.555}, "sites": [["Ca", "1a", 0, 0, 0], ["Rh", "3g", 0.5, 0, 0.5], ["Si", "2c", "1/3", "2/3", 0]], "relaxed_in": "r²SCAN", "starting_structure": "a calculated one from the Open Quantum Materials Database"}, "ground_state": {"method": "r²SCAN", "program": "dft", "energy_above_hull_meV_per_atom": 36, "magnetic_order": "none"}, "notes_on_the_results": {"notes": ["At Rh and Si, a coarser mesh of k-points may change the gradient by up to a quarter, or by 0.04 × 10²¹ V/m² where it is small.", "The remaining notes are on the crystal's structure and ground state.", "The crystal lies 36 meV per atom above another structure of this formula, one from our own calculations in space group Imma."]}, "run_times": {"this_property": ["r²SCAN single point with electric field gradients (6 atoms, 5,175 k-points): 8 s on 16 vCPUs (AMD EPYC).", "r²SCAN single point with electric field gradients (6 atoms, 2,592 k-points): 15 s on 4 vCPUs (AMD EPYC).", "Together these used 3.1 vCPU-minutes."]}}